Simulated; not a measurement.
{"formula": "MoTe2", "space_group": "P6_3/mmc", "property": "a dopant's or impurity's charge states, levels and formation energy", "of": {"defect": "Pt on Mo's site"}, "series": ["Guests on Mo's site in MoTe2 (P6_3/mmc)", "Pt on Mo's site in different crystals"], "results": {"r²SCAN+rVV10": {"method": {"name": "r²SCAN+rVV10 supercell at one k-point, searched from several starting structures in PBEsol, corrected for its size, and set against HSE06's band edges, with the energies of the states that are stable or nearly so from a larger supercell of 114 atoms at four k-points", "program": "VASP 6.6.1 for the supercells and the alignment of the band edges, and our DFT code for the host's permittivities, gap in HSE06 and competing phases, with our own scripts for the search, the relaxations and the size correction", "known_error": "As it's run here, against 33 measured levels of 4d and 5d metals on a site (21 in Si or Ge), this method was 0.18 eV off on average, or 14% of the gap (35% at worst), and mostly too high, where guessing mid-gap is 26% off. Any that it didn't find in the gap (5) count as at its edge. That passed our mark. The tests of the method as it's run here weren't blind: the calculation, and our rules for which values count, were refined after results on those cases had been seen, though nothing was fitted to them. Formation energies were checked only for 8 interstitial 3d metals in Si, and were 0.43 eV (16%) from measured ones on average, and mostly too low.", "formation_energies": "They are VASP's, all raised by 0.01 eV, which is our DFT code's difference from it on single points at a charge of 0, each with its own elements. That is because VASP's PAW files here are lighter."}, "values": {"host_band_gap_in_HSE06_eV": 1.19, "stable_charges": [2, 1, 0, -1, -2], "transition_levels": [{"charges": "+2/+1", "above_valence_band_eV": 0.14, "below_conduction_band_eV": 1.05}, {"charges": "+1/0", "above_valence_band_eV": 0.51, "below_conduction_band_eV": 0.68}, {"charges": "0/-1", "above_valence_band_eV": 0.78, "below_conduction_band_eV": 0.41}, {"charges": "-1/-2", "above_valence_band_eV": 0.99, "below_conduction_band_eV": 0.2}], "formation_energy_with_fermi_level_at_valence_band_top_eV": {"+2": 1.72, "+1": 1.85, "0": 2.37, "-1": 3.15, "-2": 4.14}, "formation_energy_with_fermi_level_in_mid_gap_eV": 2.37, "growth_for_these_energies": {"favours_the_defect": "most", "chemical_potentials_from_elements_at_0_K_eV": {"Pt": -0.57, "Mo": -0.2}, "in_equilibrium_with": ["solid PtTe₂ from the Materials Project"]}, "unpaired_electrons": {"+2": 0, "+1": 1, "0": null, "-1": null, "-2": null}}, "bader_charges": {"method": "Bader's partition of r²SCAN+rVV10's density in our DFT code, on VASP's structures and spins, in units of e. They are usually much smaller than formal charges.", "by_the_cell's_charge": {"+2": {"guest": -0.54, "atom_that_it_replaces": 0.68, "nearest_neighbours": [{"element": "Te", "count": 6, "mean_charge": -0.04, "in_the_perfect_crystal": -0.34}]}, "+1": {"guest": -0.54, "atom_that_it_replaces": 0.68, "nearest_neighbours": [{"element": "Te", "count": 6, "mean_charge": -0.08, "in_the_perfect_crystal": -0.34}]}, "0": {"guest": -0.53, "atom_that_it_replaces": 0.68, "nearest_neighbours": [{"element": "Te", "count": 6, "mean_charge": -0.12, "in_the_perfect_crystal": -0.34}]}, "−1": {"guest": -0.55, "atom_that_it_replaces": 0.68, "nearest_neighbours": [{"element": "Mo", "count": 2, "mean_charge": 0.71, "in_the_perfect_crystal": 0.68}, {"element": "Te", "count": 5, "mean_charge": -0.16, "in_the_perfect_crystal": -0.34}]}, "−2": {"guest": -0.55, "atom_that_it_replaces": 0.68, "nearest_neighbours": [{"element": "Mo", "count": 2, "mean_charge": 0.7, "in_the_perfect_crystal": 0.68}, {"element": "Te", "count": 5, "mean_charge": -0.19, "in_the_perfect_crystal": -0.34}]}}}, "second_code": {"method": "Our DFT code repeated the stable states in r²SCAN+rVV10 as single points on VASP's structures and spins, with its own PAW files and its own energies of the elements. It then searched each for a lower electronic state, with the spin free and the atoms held. The structures, the band edges, any change in a larger supercell and any hydrogen-like estimate are taken from the first calculation, so those aren't checked.", "levels_above_valence_band": {"(+2/+1)": {"VASP_eV": 0.14, "dft_eV": 0.14, "difference_as_percent_of_the_gap": 0.1}, "(+1/0)": {"VASP_eV": 0.51, "dft_eV": 0.51, "difference_as_percent_of_the_gap": 0.3}, "(0/−1)": {"VASP_eV": 0.78, "dft_eV": 0.8, "difference_as_percent_of_the_gap": 1.4}, "(−1/−2)": {"VASP_eV": 0.99, "dft_eV": 1.01, "difference_as_percent_of_the_gap": 1.1}}, "formation_energy_from_the_elements_in_mid_gap": {"VASP_eV": 1.99, "dft_eV": 2.0, "difference_as_percent": 0.4}, "search_by_charge": {"+2": "It found no state more than 0.05 eV lower.", "+1": "It found no state more than 0.05 eV lower.", "0": "It found no state more than 0.05 eV lower.", "−1": "It found no state more than 0.05 eV lower.", "−2": "It found no state more than 0.05 eV lower."}}, "g0w0": {"method": "Our DFT code ran G₀W₀ from r²SCAN, without spin–orbit coupling, on the host's own cell, with a k-mesh of 5×5×2, and on the defect's closed shells, with the supercell's 54 sites and one k-point. A closed shell's quasiparticle gives the level with the atoms held, and our own code corrects that for the cell's size, taking its charge as a point. It also adds the change that treating the layers as dielectric slabs makes to r²SCAN+rVV10's level in that cell. VASP's energy of the relaxation that follows is added where an electron leaves, and subtracted where one arrives. A level that takes several electrons at once is the mean of its steps. These levels weren't converged in the cell's size or checked against measurements, and a d or f level can depend strongly on the functional from which G₀W₀ starts.", "host's_gap_eV": 1.09, "levels": {"(+2/+1)": {"r²SCAN+rVV10's_level_as_percent_of_HSE06's_gap": 12, "G₀W₀'s_level_above_its_valence_band_eV": -0.01, "as_percent_of_its_gap": -1, "steps": [{"from_charge": 2, "to_charge": 1, "G₀W₀'s_level_with_the_atoms_held_eV": 0.27, "r²SCAN+rVV10's_relaxation_energy_eV": 0.04, "change_in_a_larger_supercell_eV": -0.24}]}, "(−1/−2)": {"r²SCAN+rVV10's_level_as_percent_of_HSE06's_gap": 84, "G₀W₀'s_level_above_its_valence_band_eV": 0.9, "as_percent_of_its_gap": 82, "steps": [{"from_charge": -2, "to_charge": -1, "G₀W₀'s_level_with_the_atoms_held_eV": 0.95, "r²SCAN+rVV10's_relaxation_energy_eV": 0.07, "change_in_a_larger_supercell_eV": -0.12}]}}}}, "HSE06": {"method": {"name": "HSE06 supercell at one k-point, with the atoms relaxed from where r²SCAN+rVV10 left them after a search in PBEsol, and corrected for its size, with r²SCAN+rVV10's changes of energy in a larger supercell of 114 atoms at four k-points", "program": "Our DFT code, after the semilocal runs in VASP 6.6.1, with our own scripts for the search, the relaxations and the size correction", "known_error": "As it's run here, against 33 measured levels of 4d and 5d metals on a site (21 in Si or Ge), this method was 0.12 eV off on average, or 10% of the gap (32% at worst), and mostly too high, where guessing mid-gap is 26% off. Any that it didn't find in the gap (6) count as at its edge. That passed our mark. The tests of the method as it's run here weren't blind: the calculation, and our rules for which values count, were refined after results on those cases had been seen, though nothing was fitted to them."}, "values": {"host_band_gap_eV": 1.21, "stable_charges": [1, 0, -1, -2], "transition_levels": [{"charges": "+1/0", "above_valence_band_eV": 0.22, "below_conduction_band_eV": 0.99}, {"charges": "0/-1", "above_valence_band_eV": 0.73, "below_conduction_band_eV": 0.48}, {"charges": "-1/-2", "above_valence_band_eV": 0.95, "below_conduction_band_eV": 0.26}], "capture_of_a_carrier": {"charge_before": -1, "captures": "hole", "zero_phonon_line_eV": 0.73, "relaxation_energy_eV": 0.18, "mean_phonon_energy_meV": 12, "huang_rhys_factor": 15.1, "classical_barrier_to_nonradiative_capture_eV": 0.4, "emission_peak_if_radiative_eV": 0.55, "emission_width_at_300_K_eV": 0.23}}}, "DD-RSH-CAM": {"method": {"name": "DD-RSH-CAM supercell at one k-point, with the atoms relaxed from where r²SCAN+rVV10 left them after a search in PBEsol, and corrected for its size, with r²SCAN+rVV10's changes of energy in a larger supercell of 114 atoms at four k-points", "program": "Our DFT code, after the semilocal runs in VASP 6.6.1, with our own scripts for the search, the relaxations and the size correction", "known_error": "As it's run here, against 31 measured levels of 4d and 5d metals on a site (21 in Si or Ge), this method was 0.17 eV off on average, or 13% of the gap (32% at worst), and mostly too high, where guessing mid-gap is 25% off. Any that it didn't find in the gap (6) count as at its edge. That passed our mark. It gave no value for 2 more. The tests of the method as it's run here weren't blind: the calculation, and our rules for which values count, were refined after results on those cases had been seen, though nothing was fitted to them."}, "values": {"host_band_gap_eV": 1.14, "stable_charges": [1, 0, -1, -2], "transition_levels": [{"charges": "+1/0", "above_valence_band_eV": 0.18, "below_conduction_band_eV": 0.96}, {"charges": "0/-1", "above_valence_band_eV": 0.68, "below_conduction_band_eV": 0.46}, {"charges": "-1/-2", "above_valence_band_eV": 0.96, "below_conduction_band_eV": 0.18}], "capture_of_a_carrier": {"charge_before": -1, "captures": "hole", "zero_phonon_line_eV": 0.68, "relaxation_energy_eV": 0.17, "mean_phonon_energy_meV": 12, "huang_rhys_factor": 14.1, "classical_barrier_to_nonradiative_capture_eV": 0.39, "emission_peak_if_radiative_eV": 0.51, "emission_width_at_300_K_eV": 0.22}}}}, "formation_energy_from_the_elements_in_mid_gap": {"about": "The guest comes from its element at 0 K, and any atom that it replaces returns to its own, so no compound limits their chemical potentials. The Fermi level is in the middle of HSE06's gap, and each method has its own lowest charge there. The elements have r²SCAN's structures and magnetic orders in each method, but for weak moments and moves worth under 0.05 eV, and any change that r²SCAN found in a larger supercell is added in each. Unless it's noted otherwise, the r²SCAN and rev-vdW-DF2 values are VASP's, shifted by our DFT code's difference from it on single points in r²SCAN. The HSE06 value comes from the same code and supercells as its levels, with no dispersion forces. The rev-vdW-DF2 value comes from single points in VASP on r²SCAN's structures and spins, at each charge within 0.5 eV of the lowest in r²SCAN. HSE06's and rev-vdW-DF2's formation energies haven't been checked against measurements. HSE06's value rests on elemental Mo and Pt, and a hybrid is poorly suited to a metal with partly filled d bands.", "r²SCAN+rVV10": {"program": "VASP, shifted towards our DFT code", "charge": 0, "energy_eV": 2.0}, "HSE06": {"program": "our DFT code", "charge": 0, "energy_eV": 1.52, "by_charge_with_fermi_level_at_valence_band_top_eV": {"+1": 1.3, "0": 1.52, "−1": 2.25, "−2": 3.2}}, "rev-vdW-DF2": {"program": "VASP, shifted towards our DFT code", "charge": 0, "energy_eV": 2.02}, "agreement": {"on_the_sign": "they agree", "spread_eV": 0.5, "spread_as_percent_of_the_mean_size": 27}}, "explaining_quantities": {"about": "These are for the first supercell, and the charges that came out stable, except those whose energy is only an estimate. Each functional relaxes from the last one's structure, and stops once it's predicted to gain under 8 meV more (16 in r²SCAN, after its first step), so distances may be a few hundredths of an Å off its own minimum, or still the last one's. One k-point can split bonds that should be equal, by as much as 6% for a soft centre in a narrow gap, and so a splitting of that size doesn't show a real distortion. A guest's move off its site may be false too. Orbitals are Kohn–Sham ones at the supercell's one k-point, which misses the band edges, and count from that functional's own valence-band top with no correction for the cell's charge, so they aren't transition levels. The nearest atoms needn't all be bonded.", "host_band_edges_on_r²SCAN+rVV10's_structure_with_the_mean_potentials_aligned": {"r²SCAN+rVV10": {"valence_band_top_eV": 0.0, "conduction_band_bottom_eV": 0.86}, "HSE06": {"valence_band_top_eV": -0.25, "conduction_band_bottom_eV": 0.94}}, "host_static_permittivity_in_r²SCAN_principal_values": [8.9, 20.4, 20.4], "r²SCAN+rVV10": {"moments_and_shares": "within VASP's atomic spheres", "nearest_atoms_of_the_replaced_atom_Å": {"Te": [2.71, 2.71, 2.72, 2.72, 2.72, 2.72]}, "by_charge": {"+2": {"nearest_atoms_Å": {"Te": [2.67, 2.67, 2.67, 2.67, 2.76, 2.76]}, "guest_off_its_site_Å": 0.29, "largest_move_of_a_host_atom_Å": 0.26, "the_cell's_moment_μB": 0, "highest_filled_orbital": {"eV": -0.15, "percent_on_the_guest": 0}, "lowest_empty_orbital": {"eV": 0.16, "percent_on_the_guest": 6}}, "+1": {"nearest_atoms_Å": {"Te": [2.67, 2.67, 2.67, 2.67, 2.75, 2.75]}, "guest_off_its_site_Å": 0.31, "largest_move_of_a_host_atom_Å": 0.25, "the_cell's_moment_μB": 1, "moment_on_the_guest_μB": 0.04, "highest_filled_orbital": {"eV": 0.13, "percent_on_the_guest": 6}, "lowest_empty_orbital": {"eV": 0.46, "percent_on_the_guest": 4}}, "0": {"is_settled": false, "nearest_atoms_Å": {"Te": [2.67, 2.67, 2.67, 2.67, 2.73, 2.73]}, "guest_off_its_site_Å": 0.16, "largest_move_of_a_host_atom_Å": 0.24, "the_cell's_moment_μB": 2, "moment_on_the_guest_μB": 0.07, "highest_filled_orbital": {"eV": 0.34, "percent_on_the_guest": 7}, "lowest_empty_orbital": {"eV": 0.66, "percent_on_the_guest": 7}}, "-1": {"is_settled": false, "nearest_atoms_Å": {"Te": [2.59, 2.61, 2.62, 2.63, 2.76], "Mo": [3.02, 3.03]}, "guest_off_its_site_Å": 0.76, "largest_move_of_a_host_atom_Å": 0.48, "the_cell's_moment_μB": 1, "moment_on_the_guest_μB": 0.02, "highest_filled_orbital": {"eV": 0.39, "percent_on_the_guest": 6}, "lowest_empty_orbital": {"eV": 0.79, "percent_on_the_guest": 4}}, "-2": {"is_settled": false, "nearest_atoms_Å": {"Te": [2.59, 2.61, 2.61, 2.62, 2.77], "Mo": [2.98, 3.0]}, "guest_off_its_site_Å": 0.82, "largest_move_of_a_host_atom_Å": 0.52, "the_cell's_moment_μB": 0, "highest_filled_orbital": {"eV": 0.71, "percent_on_the_guest": 5}, "lowest_empty_orbital": {"eV": 1.11, "percent_on_the_guest": 2}}}}, "HSE06": {"moments_and_shares": "Hirshfeld's and Voronoi's, in our DFT code", "nearest_atoms_of_the_replaced_atom_Å": {"Te": [2.7, 2.7, 2.71, 2.71, 2.71, 2.71]}, "by_charge": {"+1": {"nearest_atoms_Å": {"Te": [2.65, 2.65, 2.66, 2.66, 2.74, 2.74]}, "guest_off_its_site_Å": 0.34, "largest_move_of_a_host_atom_Å": 0.28, "the_cell's_moment_μB": 1, "moment_on_the_guest_μB": 0.03, "highest_filled_orbital": {"eV": -0.1, "percent_on_the_guest": 4}, "lowest_empty_orbital": {"eV": 0.72, "percent_on_the_guest": 4}}, "0": {"nearest_atoms_Å": {"Te": [2.65, 2.65, 2.65, 2.65, 2.75, 2.75]}, "guest_off_its_site_Å": 0.31, "largest_move_of_a_host_atom_Å": 0.32, "the_cell's_moment_μB": 2, "moment_on_the_guest_μB": 0.03, "highest_filled_orbital": {"eV": 0.11, "percent_on_the_guest": 4}, "lowest_empty_orbital": {"eV": 1.01, "percent_on_the_guest": 7}}, "-1": {"nearest_atoms_Å": {"Te": [2.66, 2.66, 2.66, 2.66, 2.71, 2.71]}, "guest_off_its_site_Å": 0.12, "largest_move_of_a_host_atom_Å": 0.28, "the_cell's_moment_μB": 3, "moment_on_the_guest_μB": 0.01, "highest_filled_orbital": {"eV": 0.43, "percent_on_the_guest": 4}, "lowest_empty_orbital": {"eV": 1.35, "percent_on_the_guest": 2}}, "-2": {"nearest_atoms_Å": {"Te": [2.59, 2.59, 2.59, 2.6, 2.76], "Mo": [2.98, 3.0]}, "guest_off_its_site_Å": 0.81, "largest_move_of_a_host_atom_Å": 0.52, "the_cell's_moment_μB": 2, "moment_on_the_guest_μB": 0.03, "highest_filled_orbital": {"eV": 0.65, "percent_on_the_guest": 3}, "lowest_empty_orbital": {"eV": 1.42, "percent_on_the_guest": 4}}}}, "DD-RSH-CAM": {"moments_and_shares": "Hirshfeld's and Voronoi's, in our DFT code", "nearest_atoms_of_the_replaced_atom_Å": {"Te": [2.7, 2.7, 2.71, 2.71, 2.71, 2.71]}, "by_charge": {"+1": {"nearest_atoms_Å": {"Te": [2.66, 2.66, 2.67, 2.67, 2.75, 2.75]}, "guest_off_its_site_Å": 0.33, "largest_move_of_a_host_atom_Å": 0.28, "the_cell's_moment_μB": 1, "moment_on_the_guest_μB": 0.03, "highest_filled_orbital": {"eV": -0.09, "percent_on_the_guest": 3}, "lowest_empty_orbital": {"eV": 0.71, "percent_on_the_guest": 4}}, "0": {"nearest_atoms_Å": {"Te": [2.66, 2.66, 2.66, 2.66, 2.76, 2.76]}, "guest_off_its_site_Å": 0.3, "largest_move_of_a_host_atom_Å": 0.32, "the_cell's_moment_μB": 2, "moment_on_the_guest_μB": 0.03, "highest_filled_orbital": {"eV": 0.1, "percent_on_the_guest": 3}, "lowest_empty_orbital": {"eV": 0.96, "percent_on_the_guest": 6}}, "-1": {"nearest_atoms_Å": {"Te": [2.66, 2.66, 2.66, 2.66, 2.72, 2.72]}, "guest_off_its_site_Å": 0.12, "largest_move_of_a_host_atom_Å": 0.28, "the_cell's_moment_μB": 3, "moment_on_the_guest_μB": 0.01, "highest_filled_orbital": {"eV": 0.4, "percent_on_the_guest": 3}, "lowest_empty_orbital": {"eV": 1.29, "percent_on_the_guest": 2}}, "-2": {"nearest_atoms_Å": {"Te": [2.59, 2.6, 2.6, 2.61, 2.77], "Mo": [2.99, 3.01]}, "guest_off_its_site_Å": 0.79, "largest_move_of_a_host_atom_Å": 0.49, "the_cell's_moment_μB": 2, "moment_on_the_guest_μB": 0.03, "highest_filled_orbital": {"eV": 0.62, "percent_on_the_guest": 3}, "lowest_empty_orbital": {"eV": 1.35, "percent_on_the_guest": 4}}}}}, "structure": {"host": {"relaxed_in": "r²SCAN+rVV10", "relaxed_by": "our DFT code", "cell": {"a": 3.542, "c": 14.181}, "sites": [["Mo", "2c", "1/3", "2/3", 0.25], ["Te", "4f", "1/3", "2/3", 0.6235]], "starting_structure": "a measured one from the Crystallography Open Database"}, "defect_in_r²SCAN+rVV10": {"supercell_vectors_Å": [[10.627, 0.0, 0.0], [5.313, 9.203, 0.0], [0.0, 0.0, 14.181]], "the_16_nearest_atoms_from_the_guest_by_charge_Å": {"+2": [["Te", -0.32, 2.01, 1.74], ["Te", -0.32, 2.01, -1.73], ["Te", 1.58, -1.29, 1.73], ["Te", 1.58, -1.29, -1.73], ["Te", -1.92, -1.12, -1.63], ["Te", -1.92, -1.12, 1.63], ["Mo", 1.5, 3.01, 0.0], ["Mo", 3.36, -0.2, 0.0], ["Mo", -2.19, 3.12, 0.0], ["Mo", 1.61, -3.46, 0.0], ["Mo", -3.9, -0.08, 0.0], ["Mo", -2.01, -3.35, 0.0], ["Te", 3.29, 1.9, 1.76], ["Te", 3.29, 1.9, -1.76], ["Te", -3.8, 1.91, 1.84], ["Te", -3.8, 1.91, -1.84]], "+1": [["Te", -0.34, 1.99, 1.74], ["Te", 1.56, -1.3, -1.74], ["Te", 1.56, -1.3, 1.74], ["Te", -0.34, 1.99, -1.74], ["Te", -1.93, -1.12, -1.61], ["Te", -1.93, -1.12, 1.61], ["Mo", 1.48, 3.0, 0.0], ["Mo", 3.34, -0.22, 0.0], ["Mo", -2.19, 3.11, 0.0], ["Mo", 1.6, -3.45, 0.0], ["Mo", -3.94, -0.13, 0.0], ["Mo", -2.07, -3.35, 0.0], ["Te", 3.25, 1.88, 1.76], ["Te", 3.25, 1.88, -1.76], ["Te", -3.82, 1.9, 1.81], ["Te", -3.82, 1.9, -1.81]], "0, not settled": [["Te", -0.17, 2.03, 1.72], ["Te", -0.17, 2.03, -1.73], ["Te", 1.69, -1.16, -1.71], ["Te", 1.69, -1.16, 1.72], ["Te", -1.89, -1.09, -1.63], ["Te", -1.89, -1.1, 1.63], ["Mo", 1.65, 3.12, 0.0], ["Mo", 3.55, -0.13, 0.0], ["Mo", -2.0, 3.13, 0.0], ["Mo", 1.83, -3.29, 0.0], ["Mo", -3.83, -0.04, 0.0], ["Mo", -2.05, -3.3, 0.0], ["Te", 3.4, 1.96, -1.77], ["Te", 3.4, 1.96, 1.77], ["Te", -0.12, -4.14, -1.75], ["Te", -0.12, -4.14, 1.75]], "-1, not settled": [["Te", -1.99, -0.34, -1.63], ["Te", 1.99, -0.38, -1.64], ["Te", -1.8, -0.18, 1.9], ["Te", 1.8, -0.22, 1.91], ["Te", -0.02, 2.51, -1.14], ["Mo", 1.89, -2.35, 0.2], ["Mo", -1.9, -2.35, 0.21], ["Te", -0.01, -3.37, -1.52], ["Te", -0.04, 2.99, 2.27], ["Mo", 3.74, 0.67, 0.23], ["Mo", -3.75, 0.73, 0.22], ["Te", 0.0, -3.31, 1.97], ["Mo", 1.77, 3.91, 0.36], ["Mo", -1.86, 3.88, 0.39], ["Te", 3.48, 2.77, -1.48], ["Te", -3.53, 2.8, -1.51]], "-2, not settled": [["Te", -2.0, -0.28, -1.62], ["Te", 1.99, -0.32, -1.65], ["Te", -1.8, -0.11, 1.89], ["Te", 1.79, -0.16, 1.92], ["Te", -0.03, 2.53, -1.12], ["Mo", 1.9, -2.28, 0.21], ["Mo", -1.92, -2.3, 0.22], ["Te", 0.0, -3.29, -1.51], ["Te", -0.05, 3.01, 2.26], ["Mo", 3.69, 0.79, 0.24], ["Te", 0.0, -3.23, 1.98], ["Mo", -3.73, 0.85, 0.24], ["Mo", 1.78, 3.94, 0.36], ["Mo", -1.88, 3.9, 0.38], ["Te", 3.5, 2.85, -1.5], ["Te", -3.57, 2.88, -1.53]]}}}, "notes": {"on all the methods": ["Charges from +2 to −2 were calculated, in a supercell of 54 atoms whose images lie 10.6 Å apart. There, at one mean-value k-point, away from Γ, VASP relaxed 92 defect structures with PBEsol, and then, with r²SCAN+rVV10, the best at each charge that the defect held. A relaxation stops, often at its first step in the second functional, once it is predicted to gain under 4 meV more in the first or 8 meV in the second (16 after its first step), and that gain is counted. One that runs out of steps may have up to 50 meV left. The size correction (after Kumagai and Oba) uses a static permittivity of 9 to 20 by axis. That correction takes the crystal as uniform, and served for the search's comparisons of sites, structures and spins in PBEsol and r²SCAN+rVV10, and for relaxation energies. For the formation energies and levels it was then replaced, in each functional and supercell, by a like correction for a Gaussian charge in a stack of dielectric slabs, one for each layer, with 0.5 Å of vacuum between them and the same overall permittivities. That includes a dipole across the nearest gap between layers, whose size was matched to the far atoms' potentials. None of the tests against measurements used the slabs. Of the structures in PBEsol, 60 began from random distortions, at charges of +2, +1, 0, −1 and −2. Where PBEsol left other forms near the best there, the lowest few were relaxed in r²SCAN+rVV10 too. Last, six in PBEsol began from the best structure of a nearby charge. That stage found no clearly lower state that is counted. Since the first supercell's size can decide between close structures, eight more of them, at charges of +2, +1, 0 and −1, were relaxed in r²SCAN+rVV10 in a larger one too. No clearly lower state came of that.", "An electron that might trap itself beside it wasn't sought.", "Only the nearest neighbours are listed, so longer bonds may be left out.", "Every value leaves out spin–orbit coupling, which in r²SCAN+rVV10 hardly changes the host's gap. It is strong in the 5d shell of Pt, so any level or spin that involves that shell is less sure.", "The host was relaxed with its symmetry kept. On a coarser k-mesh that both codes took, VASP's gap with the supercell's PAW files differs from our DFT code's in HSE06 by −0.004 eV (−0.3%), and in DD-RSH-CAM by +0.008 eV (+0.7%).", "DD-RSH-CAM's share of exact exchange comes from the electronic permittivity in r²SCAN, and wasn't made self-consistent. Fitted to the screening in the random-phase approximation on r²SCAN's bands, its inverse range is 1.32 Å⁻¹.", "The search can still miss a lower structure. In 91 settled defects of a random sample, twelve further random starting structures at each charge that they held lowered the least energy at some Fermi level by over 0.1 eV in 11, in r²SCAN's first supercell. The median of those falls was 0.4 eV (17% of the gap), and the largest 1.9 eV. Counting unstable charges too, 27 of 424 states fell by over 0.1 eV. This record's values include no such further random structures.", "To scale any error here, 0.1 eV is 8.4% of this crystal's gap in HSE06. The tests and other runs of ours that the methods' notes cite mostly used earlier builds of the programs."], "on r²SCAN+rVV10": ["Aligned by the mean electrostatic potential, HSE06's valence-band top lies 0.25 eV below r²SCAN+rVV10's, and its conduction-band bottom 0.08 eV above r²SCAN+rVV10's, whose gap is 0.86 eV with the supercell's settings. Unless it is said below, a deep level stays put while those edges move, so its depth changes by that edge's shift.", "With r²SCAN+rVV10, VASP also relaxed the states that are stable or nearly so in a larger supercell, of 114 atoms whose images lie 15.4 Å apart, and corrected them likewise. That changed their energies by +0.51 eV at +2, +0.28 eV at +1, +0.14 eV at 0, +0.08 eV at −1 and −0.04 eV at −2. In that cell they and the perfect crystal were last relaxed with four k-points in place of one, which by itself changed their energies by up to 0.07 eV. The results include those changes, while the structures and the relaxation that follows a capture are the first cell's. Any other charge takes the change of the nearest one that was repeated. Counting from the valence-band top, the first cell alone gave (+2/+1) at 0.37 eV; (+1/0) at 0.64 eV; (0/−1) at 0.84 eV; (−1/−2) at 1.11 eV. A still larger cell might move (+2/+1), (+1/0), (−1/−2) and the formation energy by up to as much again, either way.", "At a charge of 0, with two unpaired electrons and 56% of the atoms' spin on two Mo, it has 6 Te at 2.67 to 2.73 Å, where Mo had 6 Te at 2.72 Å. At a charge of −1, with one unpaired electron and 67% of the atoms' spin on three Mo, it has 5 Te at 2.59 to 2.76 Å and 2 Mo at 3.02 Å, where Mo had 6 Te at 2.72 Å (of which 1 Te is now 3.75 Å away), and lies 0.8 Å off the site. At a charge of +1, with one unpaired electron and 62% of the atoms' spin on two Mo, it has 6 Te at 2.67 to 2.75 Å, where Mo had 6 Te at 2.72 Å, and lies 0.3 Å off the site. At a charge of +2, it has 6 Te at 2.67 to 2.76 Å, where Mo had 6 Te at 2.72 Å, and lies 0.3 Å off the site. At a charge of −2, it has 5 Te at 2.59 to 2.77 Å and 2 Mo at 2.99 Å, where Mo had 6 Te at 2.72 Å (of which 1 Te is now 3.76 Å away), and lies 0.8 Å off the site.", "At a charge of +1 the defect can capture an electron from the conduction-band bottom, which frees 0.68 eV. The atoms then move, by 4.2 amu^½ Å in mass-weighted distance, and give 0.15 eV to phonons, so the emission peaks at 0.53 eV. By the forces that set off that motion, the phonons' mean energy is 14 meV, and so the Huang–Rhys factor is 11. That makes the band 0.11 eV wide at half its height in the cold, and 0.21 eV at 300 K. The two states' parabolas cross 0.49 eV up, which is the classical barrier to capture without light. Any error in HSE06's gap passes into these energies. Stiff modes rule the phonons' mean energy, so the Huang–Rhys factor is a lower bound. This isn't the light of a transition within Pt's own d or f shells, which wasn't calculated. In our tests of an earlier version of this method in GaN, emission peaks were 0.15 to 0.9 eV too low, or 4 to 26% of its gap. This capture's relaxation rests on one k-point in the first supercell, and has no usable check on more. ", "Each layer's mean position in its plane was held, since in a supercell one defect can make whole layers slide, as it couldn't in a large crystal. Where Pt has a partly filled d or f shell, its levels are less sure, since r²SCAN misplaces such a shell. The spin isn't settled, since in the first supercell, with no unpaired electrons the charge of 0 lies only about 0.07 eV higher than with two; and with three unpaired electrons the charge of −1 lies only about 0.08 eV higher than with one; and with two unpaired electrons the charge of −2 lies only about 0.07 eV higher than with none. That near the valence-band top, and at so high a charge, (+2/+1) may not lie in the gap at all, given the error of the correction for the cell's size. That near the conduction-band bottom, and at so high a charge, (−1/−2) may not lie in the gap at all, given the error of the correction for the cell's size.", "The level (+2/+1) lies inside r²SCAN's own valence band, and would leave the gap if it moved with that edge to HSE06's. The charge −1 is stable by only 0.10 eV, which is within this method's error, so it may not be stable at all.", "The chemical potentials rest on energies at 0 K in r²SCAN+rVV10, by our DFT code, of the elements, the host and any competing phases, each relaxed within its symmetry and searched for lower magnetic states in small cells. Those phases were picked from lists of known and predicted crystals by earlier calculations and learned potentials' estimates, so one may have been missed. Unmeasured cells that seem to be only the host with a little of the guest weren't counted.", "The formation energy depends only on the difference between the two chemical potentials, and other pairs may give the same."], "on HSE06": ["Our DFT code then relaxed the perfect cell and eight of the defect's structures in HSE06, on the same lattice but without dispersion forces. The perfect cell's atoms moved by up to 0.02 Å, which gained 0.13 eV, and the defect's structures were given the same moves beforehand. The valence-band top and the gap of 1.21 eV are HSE06's by our DFT code for the crystal's own cell, whose atoms were relaxed likewise, but on a k-mesh and with its symmetry kept. That widened the gap by 0.02 eV.", "At each structure's end our DFT code searched for a lower electronic state, with the net spin free. The atoms were held in that search, so it can miss a state that is lower only once they have moved. At a charge of +2 the state that counts is that search's, with opposed moments and no net spin, and lies 0.04 eV below the state with no net spin from which the search began, which is part of its gain on relaxing. At a charge of −1 it found a state 0.06 eV lower, with a net moment of 1.0 μB, which isn't counted, since the host's atoms take moments in it.", "With r²SCAN+rVV10, VASP also relaxed the states that are stable or nearly so in a larger supercell, of 114 atoms whose images lie 15.4 Å apart, and corrected them likewise. That changed their energies by +0.51 eV at +2, +0.28 eV at +1, +0.14 eV at 0, +0.08 eV at −1 and −0.04 eV at −2. In that cell they and the perfect crystal were last relaxed with four k-points in place of one, which by itself changed their energies by up to 0.07 eV. HSE06 wasn't run in that cell, and its energies at those charges are given the same changes. A still larger cell might move a level by up to as much again, either way. Any other charge takes the change of the nearest one that was repeated.", "As the Fermi level rises through the gap, the defect's charge goes from +1 to 0, then −1, then −2. (+1/0) lies 0.22 eV above the valence-band top and 0.99 eV below the conduction-band bottom. (0/−1) lies 0.73 eV above the valence-band top and 0.48 eV below the conduction-band bottom. (−1/−2) lies 0.95 eV above the valence-band top and 0.26 eV below the conduction-band bottom.", "Counting from the valence-band top, the study from r²SCAN+rVV10's energies, in HSE06's gap of 1.19 eV on r²SCAN's structure, has (+2/+1) at 0.14 eV; (+1/0) at 0.51 eV; (0/−1) at 0.78 eV; (−1/−2) at 0.99 eV.", "At a charge of 0, with two unpaired electrons and 75% of the atoms' spin on four Mo, it has 6 Te at 2.65 to 2.75 Å, where Mo had 6 Te at 2.71 Å, and lies 0.3 Å off the site. At a charge of +1, with one unpaired electron and 67% of the atoms' spin on three Mo, it has 6 Te at 2.65 to 2.74 Å, where Mo had 6 Te at 2.71 Å, and lies 0.3 Å off the site. At a charge of −1, with three unpaired electrons and 86% of the atoms' spin on five Mo, it has 6 Te at 2.66 to 2.71 Å, where Mo had 6 Te at 2.71 Å. At a charge of −2, with two unpaired electrons and 77% of the atoms' spin on four Mo, it has 5 Te at 2.59 to 2.76 Å and 2 Mo at 2.99 Å, where Mo had 6 Te at 2.71 Å (of which 1 Te is now 3.80 Å away), and lies 0.8 Å off the site.", "The defect's own relaxation in HSE06 gained 0.04 eV at +2, 0.03 eV at +1, 0.12 eV at 0, 0.01 eV at −1 and 0.07 eV at −2.", "At a charge of −1 the defect can capture a hole from the valence-band top, which frees 0.73 eV. The atoms then move, by 4.6 amu^½ Å in mass-weighted distance, and give 0.18 eV to phonons, so the emission peaks at 0.55 eV. By the forces that set off that motion, the phonons' mean energy is 12 meV, and so the Huang–Rhys factor is 15. That makes the band 0.11 eV wide at half its height in the cold, and 0.23 eV at 300 K. The two states' parabolas cross 0.40 eV up, which is the classical barrier to capture without light. Any error in HSE06's gap passes into these energies. Stiff modes rule the phonons' mean energy, so the Huang–Rhys factor is a lower bound. This isn't the light of a transition within Pt's own d or f shells, which wasn't calculated. This hybrid's light, as it's calculated here, wasn't checked against measurement. This capture's relaxation rests on one k-point in the first supercell, and has no usable check on more. ", "Each layer's mean position in its plane was held, since in a supercell one defect can make whole layers slide, as it couldn't in a large crystal. Where Pt has a partly filled d or f shell, its levels are less sure, since its starting structures and spins come from semilocal functionals, and a hybrid too can misplace such a shell. That near the conduction-band bottom, and at so high a charge, (−1/−2) may not lie in the gap at all, given the error of the correction for the cell's size.", "The charge −1 is stable by only 0.11 eV, which is within this method's error, so it may not be stable at all."], "on DD-RSH-CAM": ["Our DFT code then relaxed the perfect cell and eight of the defect's structures in DD-RSH-CAM, on the same lattice but without dispersion forces. The perfect cell's atoms moved by up to 0.02 Å, which gained 0.09 eV, and the defect's structures were given the same moves beforehand. The valence-band top and the gap of 1.14 eV are DD-RSH-CAM's by our DFT code for the crystal's own cell, whose atoms were relaxed likewise, but on a k-mesh and with its symmetry kept. That widened the gap by 0.01 eV. DD-RSH-CAM's share of exact exchange falls from 100% at short range to 6% at long range, which is the inverse of the crystal's electronic permittivity, and is half way between at 0.4 Å. Where a band edge is made of d levels whose shell isn't full, DD-RSH-CAM's gap can be far too wide: by 1 to 3 eV in the monoxides from MnO to NiO (Liu et al., 2020, J. Phys.: Condens. Matter 32, 015502). In our tests it is 0.7 eV too wide in TiO₂, whose shell is empty, and in LiCoO₂, whose cobalt has no moment, it is 6.5 eV where HSE06 gives 4.2.", "At each structure's end our DFT code searched for a lower electronic state, with the net spin free. The atoms were held in that search, so it can miss a state that is lower only once they have moved. At a charge of +2 the state that counts is that search's, with opposed moments and no net spin, and lies 0.05 eV below the state with no net spin from which the search began, which is part of its gain on relaxing. At a charge of −1 it found a state 0.07 eV lower, with a net moment of 1.0 μB, which isn't counted, since the host's atoms take moments in it.", "With r²SCAN+rVV10, VASP also relaxed the states that are stable or nearly so in a larger supercell, of 114 atoms whose images lie 15.4 Å apart, and corrected them likewise. That changed their energies by +0.51 eV at +2, +0.28 eV at +1, +0.14 eV at 0, +0.08 eV at −1 and −0.04 eV at −2. In that cell they and the perfect crystal were last relaxed with four k-points in place of one, which by itself changed their energies by up to 0.07 eV. DD-RSH-CAM wasn't run in that cell, and its energies at those charges are given the same changes. A still larger cell might move a level by up to as much again, either way. Any other charge takes the change of the nearest one that was repeated.", "As the Fermi level rises through the gap, the defect's charge goes from +1 to 0, then −1, then −2. (+1/0) lies 0.18 eV above the valence-band top and 0.96 eV below the conduction-band bottom. (0/−1) lies 0.68 eV above the valence-band top and 0.46 eV below the conduction-band bottom. (−1/−2) lies 0.96 eV above the valence-band top and 0.18 eV below the conduction-band bottom.", "Counting from the valence-band top, the study from r²SCAN+rVV10's energies, in HSE06's gap of 1.2 eV, has (+2/+1) at 0.14 eV; (+1/0) at 0.51 eV; (0/−1) at 0.78 eV; (−1/−2) at 0.99 eV. That puts (+2/+1) 1.05 eV, (+1/0) 0.68 eV, (0/−1) 0.41 eV and (−1/−2) 0.20 eV below HSE06's conduction-band bottom.", "At a charge of 0, with two unpaired electrons and 71% of the atoms' spin on four Mo, it has 6 Te at 2.66 to 2.76 Å, where Mo had 6 Te at 2.71 Å, and lies 0.3 Å off the site. At a charge of +1, with one unpaired electron and 73% of the atoms' spin on four Mo, it has 6 Te at 2.66 to 2.75 Å, where Mo had 6 Te at 2.71 Å, and lies 0.3 Å off the site. At a charge of −1, with three unpaired electrons and 84% of the atoms' spin on five Mo, it has 6 Te at 2.66 to 2.72 Å, where Mo had 6 Te at 2.71 Å. At a charge of −2, with two unpaired electrons and 73% of the atoms' spin on four Mo, it has 5 Te at 2.59 to 2.77 Å and 2 Mo at 3.00 Å, where Mo had 6 Te at 2.71 Å (of which 1 Te is now 3.78 Å away), and lies 0.8 Å off the site.", "The defect's own relaxation in DD-RSH-CAM gained 0.06 eV at +2, 0.04 eV at +1, 0.11 eV at 0, 0.01 eV at −1 and 0.07 eV at −2.", "At a charge of −1 the defect can capture a hole from the valence-band top, which frees 0.68 eV. The atoms then move, by 4.4 amu^½ Å in mass-weighted distance, and give 0.17 eV to phonons, so the emission peaks at 0.51 eV. By the forces that set off that motion, the phonons' mean energy is 12 meV, and so the Huang–Rhys factor is 14. That makes the band 0.10 eV wide at half its height in the cold, and 0.22 eV at 300 K. The two states' parabolas cross 0.39 eV up, which is the classical barrier to capture without light. Any error in DD-RSH-CAM's gap passes into these energies. Stiff modes rule the phonons' mean energy, so the Huang–Rhys factor is a lower bound. This isn't the light of a transition within Pt's own d or f shells, which wasn't calculated. This hybrid's light, as it's calculated here, wasn't checked against measurement. This capture's relaxation rests on one k-point in the first supercell, and has no usable check on more. ", "Each layer's mean position in its plane was held, since in a supercell one defect can make whole layers slide, as it couldn't in a large crystal. Where Pt has a partly filled d or f shell, its levels are less sure, since its starting structures and spins come from semilocal functionals, and a hybrid too can misplace such a shell. That near the conduction-band bottom, and at so high a charge, (−1/−2) may not lie in the gap at all, given the error of the correction for the cell's size."]}, "run_times": ["HSE06 single point, with a search for lower states, in our DFT code, 2 runs (54 atoms): 724 to 2,165 s each on 8 vCPUs (Intel Xeon).", "HSE06 relaxation, with a search for lower states, in our DFT code, 9 runs (54 atoms): 332 to 6,113 s each on 8 vCPUs (AMD EPYC, Intel Xeon).", "HSE06 band edges of the host in our DFT code, 2 runs (6 atoms): 9 to 10 s each on 16 vCPUs (Intel Xeon).", "HSE06 relaxation of the host's own cell in our DFT code (6 atoms): 12 s on 8 vCPUs (AMD EPYC).", "DD-RSH-CAM single point, with a search for lower states, in our DFT code, 2 runs (54 atoms): 1,228 to 1,461 s each on 8 vCPUs (Intel Xeon).", "DD-RSH-CAM relaxation, with a search for lower states, in our DFT code, 9 runs (54 atoms): 308 to 13,020 s each on 8 vCPUs (AMD EPYC, Intel Xeon).", "DD-RSH-CAM band edges of the host in our DFT code, 2 runs (6 atoms): 14 to 15 s each on 16 vCPUs (Intel Xeon).", "DD-RSH-CAM relaxation of the host's own cell in our DFT code (6 atoms): 12 s on 8 vCPUs (AMD EPYC).", "HSE06 single point of a reference in our DFT code, 2 runs (1 atoms): 9 to 11 s each on 8 vCPUs (AMD EPYC).", "r²SCAN+rVV10 single point, with a search for lower states, in our DFT code, 6 runs (54 atoms): 288 to 1,672 s each on 8 vCPUs (Intel Xeon).", "r²SCAN+rVV10 single point of a reference in our DFT code, 2 runs (1 atoms): 4 s each on 8 vCPUs (AMD EPYC).", "G₀W₀ of the host in our DFT code (6 atoms): 56 s on 16 vCPUs (Intel Xeon).", "G₀W₀ of a doped supercell in our DFT code, 2 runs (54 atoms): 121 to 145 s each on 16 vCPUs (AMD EPYC)."]}